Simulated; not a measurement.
{"formula": "CdIn2S4", "space_group": "Fd-3m", "property": "the electronic and static permittivities, Born charges and optical vibrations at Γ", "method": {"name": "the dielectric response, starting from the crystal as relaxed in B3LYP", "program": "our DFT code", "run_in": "B3LYP", "by_quantity": ["birefringence: B3LYP, of the electrons alone, at long wavelengths; in size", "refractive index: B3LYP, of the electrons alone, at long wavelengths"], "in_general": "Perturbation theory gives the electronic permittivity and, except in most magnets, the Born charges. Where it can't take the ground state's functional, another stands in. Harmonic vibrations give the ions' part. Against measurements, r²SCAN's electronic permittivity was typically 5% off (HSE06's 2%), at worst 31% high or 66% low, and the top frequency 3%. Across 120 crystals, r²SCAN's static permittivity was typically 4% off below 20, and 21% above. Our DFT code gives the electrons' response and force constants. A repeat uses VASP. Our own scripts take slopes where runs give only forces or Berry phases, impose symmetry and sum rules, find the modes, and apply Gonze and Lee's formulas.", "caveats": ["Our DFT code calculated the response to a field and the vibrations at Γ by perturbation theory in B3LYP, for the relaxed crystal. The force constants come from a coarser k-mesh than usual, and are corrected by the change that r²SCAN shows between the two. The field's k-mesh was a little too coarse. So the response is corrected by two thirds of the change that r²SCAN shows from that mesh to a converged one, since HSE06's electronic permittivity changed by about that share in our tests.", "It is calculated as a normal spinel, with all the Cd on the tetrahedral sites. Real samples can be partly inverted."]}, "structure": {"origin_choice": 2, "cell": {"a": 11.07}, "sites": [["Cd", "8a", 0.125, 0.125, 0.125], ["In", "16d", 0.5, 0.5, 0.5], ["S", "32e", 0.26, 0.26, 0.26]], "relaxed_in": "B3LYP", "starting_structure": "a measured one from the Crystallography Open Database"}, "values": {"electronic_permittivity": 6.31, "static_permittivity": 13.8, "refractive_index": 2.511, "birefringence": 0, "lowest_optical_vibration_at_Γ_in_cm⁻¹": 53, "highest_vibration_at_Γ_without_the_longitudinal_shift_in_cm⁻¹": 344, "highest_vibration_at_Γ_with_the_longitudinal_shift_in_cm⁻¹": 344}, "notes_on_the_results": {"notes": ["Our DFT code calculated the response to a field and the vibrations at Γ by perturbation theory in B3LYP, for the relaxed crystal. The force constants come from a coarser k-mesh than usual, and are corrected by the change that r²SCAN shows between the two. The field's k-mesh was a little too coarse. So the response is corrected by two thirds of the change that r²SCAN shows from that mesh to a converged one, since HSE06's electronic permittivity changed by about that share in our tests. Uncorrected, its mean is 6.10.", "Electronic permittivity ε∞, with the ions held: 6.31. Well below the gap and above the vibrations, the mean gives a refractive index of 2.511.", "Born charges in e, as means over directions: Cd +2.64, In +3.55 (principal values +3.09, +3.09 and +4.46), S −2.44 (principal values −2.92, −2.19 and −2.19).", "Static permittivity, with the ions free and the cell held: 13.8. Of the 7.47 that the ions add to the mean, 5.79 comes from the vibration at 198 cm⁻¹ (kinetic energy 68% S and 32% In), 0.92 from that at 164 cm⁻¹ (67% In and 27% Cd) and 0.67 from that at 277 cm⁻¹ (88% S). The polar vibrations' mean frequency, weighted by what each adds and taken over inverse squares, is 196 cm⁻¹. That leaves out those under 164 cm⁻¹, which together add only 0.09.", "Optical vibrations at Γ, without the longitudinal shift, in cm⁻¹: 53 (×3), 71* (×3), 78 (×2), 91 (×3), 162 (×3), 164* (×3), 176 (×2), 184, 198* (×3), 212 (×3), 223 (×3), 265 (×2), 277* (×3), 288 (×3), 339, 344. Those marked * are infrared-active. The lowest one's kinetic energy is 90% In and 10% S, and the highest one's 100% S. With the field that a long polar wave brings, the polar vibrations reach 316 cm⁻¹ at most, so the highest frequency is still the 344 of one that isn't polar."]}, "run_times": {"this_calculation": ["Our DFT code, B3LYP DFPT Γ-point phonons with their ground state (14 atoms, 16 k-points): 5.6 min on 16 vCPUs (AMD EPYC).", "Our DFT code, r²SCAN DFPT Γ-point phonons with their ground state (14 atoms, 16 k-points): 2.9 min on 4 vCPUs (Intel Xeon).", "Our DFT code, r²SCAN DFPT Γ-point phonons with their ground state (14 atoms, 4×4×4 k-mesh): 68 s on 16 vCPUs (AMD EPYC).", "Our DFT code, B3LYP single point (14 atoms, 16 k-points): 12 s on 16 vCPUs (AMD EPYC).", "Our DFT code, B3LYP DFPT permittivity and Born charges with their ground state (14 atoms, 16 k-points): 82 s on 16 vCPUs (Intel Xeon).", "Our DFT code, r²SCAN DFPT permittivity and Born charges with their ground state (14 atoms, 16 k-points): 58 s on 4 vCPUs (AMD EPYC).", "Our DFT code, r²SCAN DFPT permittivity and Born charges with their ground state (14 atoms, 4×4×4 k-mesh, 8×8×8 k-mesh for the field's response in a reduced basis): 2.4 min on 16 vCPUs (AMD EPYC).", "Together these used 3.1 vCPU-hours."]}}